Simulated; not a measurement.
{"formula": "MgHfZn11", "space_group": "C2/m", "property": "electric field gradients and quadrupole couplings", "method": {"name": "r²SCAN", "program": "dft", "known_error": "In our tests on 74 crystals, 83 quadrupole couplings of various elements lay typically 10% from the measured ones, and within 25% four times in five, though small ones can be far off."}, "notes": ["The gradients are for atoms at rest. Vzz is the tensor's principal value of largest size. A coupling is the size of eQVzz/h, for the isotope's tabulated quadrupole moment Q (Stone, IAEA, INDC(NDS)-0833, 2021). A site's number counts its element's sites in the structure's order.", "Spin–orbit coupling is left out, which can move the gradients at and beside Hf. In our tests it moved some heavy elements' by next to nothing, and Bi's in Bi₂Se₃ by over half."], "caution": "Some of these results are doubtful; see the notes after them.", "structure": {"cell": {"a": 5.257, "b": 12.021, "c": 6.683, "beta": 112.84}, "sites": [["Mg", "2a", 0, 0, 0], ["Hf", "2c", 0, 0, 0.5], ["Zn", "2b", 0, 0.5, 0], ["Zn", "4f", 0.25, 0.25, 0.5], ["Zn", "8j", 0.0992, 0.3936, 0.708], ["Zn", "8j", 0.1853, 0.1788, 0.8461]], "relaxed_in": "r²SCAN", "starting_structure": "a calculated one from the Alexandria database"}, "values": {"sites": {"Mg": {"Vzz_1e21_V_per_m2": 1.01, "asymmetry": 0.47, "isotope": "25Mg", "quadrupole_coupling_size_MHz": 4.86, "highest_NQR_line_MHz": 1.4}, "Hf": {"Vzz_1e21_V_per_m2": -4.48, "asymmetry": 0.92, "isotope": "177Hf", "quadrupole_coupling_size_MHz": 365, "highest_NQR_line_MHz": 71.2}, "Zn1": {"Vzz_1e21_V_per_m2": -1.35, "asymmetry": 0.8, "Vzz_axis": "at 32° to its shortest bond (to Zn)", "isotope": "67Zn", "quadrupole_coupling_size_MHz": 4.0, "highest_NQR_line_MHz": 1.09}, "Zn2": {"Vzz_1e21_V_per_m2": -1.99, "asymmetry": 0.77, "Vzz_axis": "at 25° to its shortest bond (to Zn)", "isotope": "67Zn", "quadrupole_coupling_size_MHz": 5.88, "highest_NQR_line_MHz": 1.61}, "Zn3": {"Vzz_1e21_V_per_m2": 1.85, "asymmetry": 0.51, "Vzz_axis": "at 81° to its shortest bond (to Zn)", "isotope": "67Zn", "quadrupole_coupling_size_MHz": 5.45, "highest_NQR_line_MHz": 1.56}, "Zn4": {"Vzz_1e21_V_per_m2": 4.35, "asymmetry": 0.66, "Vzz_axis": "at 89° to its shortest bond (to Zn)", "isotope": "67Zn", "quadrupole_coupling_size_MHz": 12.8, "highest_NQR_line_MHz": 3.6}}}, "ground_state": {"method": "r²SCAN", "program": "dft", "energy_above_hull_meV_per_atom": 68, "magnetic_order": "none"}, "notes_on_the_results": {"notes": ["At Mg and Hf, a coarser mesh of k-points may change the gradient by up to a quarter, or by 0.04 × 10²¹ V/m² where it is small.", "Where the asymmetry is near 1, Vzz's sign and axis say little."]}, "run_times": {"this_property": ["r²SCAN single point with electric field gradients, 2 runs (13 atoms): 15 s (450 k-points) and 30 s (1,120 k-points) on 16 vCPUs (AMD EPYC)."]}}